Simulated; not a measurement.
{"formula": "Nb3V8Pt", "space_group": "R3m", "property": "relaxed structure and formation energy", "method": {"name": "r²SCAN", "program": "dft", "known_error": "On alloys and other crystals with few anions or none in our tests, it missed measured formation enthalpies by 0.05 eV per atom and volumes by 1.5% on average. Its competing phases and elements may have used any of our builds. Put on one zero, their energies agreed within 0.13 meV per atom in nine of ten, but about one magnetic run in fifty ended in another state."}, "notes": ["A learned potential took the relaxation's first steps, and DFT finished it. No distortion of lower symmetry was looked for, except any that an order of spins or orbitals brings, so the crystal may be unstable against one.", "The values with spin–orbit coupling rest on a further run, with no atom moved. All the others leave it out.", "The hull is built from a list of measured and predicted phases of these elements, in the same method. Most of those were relaxed by a learned potential and then loosely by DFT, which in a few left the potential's cell as it was.", "In our tests the cohesive energies of 22 transition metals missed by 0.4 eV per atom on average, and a compound carries its elements' errors in proportion.", "The states at the Fermi level are averaged over about 0.1 eV.", "A label such as Nb1 counts that element's sites, in the structure's order.", "The formation energy is relative to bcc Nb, bcc V and fcc Pt.", "Our list of phases has no other structure of this formula, so none was compared."], "values": {"formation_energy_eV_per_atom": -0.126, "energy_above_hull_meV_per_atom": 92, "cohesive_energy_eV_per_atom": 5.32, "band_gap_eV": 0.0, "states_at_fermi_level_per_eV_per_atom": 0.93, "unenhanced_sommerfeld_coefficient_mJ_per_K2_per_mol_of_atoms": 2.19, "density_g_per_cm3": 8.29, "volume_Å3_per_atom": 14.71, "magnetic_order": "none", "formation_energy_with_spin_orbit_eV_per_atom": -0.129, "band_gap_with_spin_orbit_eV": 0.0, "states_at_fermi_level_with_spin_orbit_per_eV_per_atom": 0.9, "dimensions_of_bonding": 3, "is_polar": true, "nearest_neighbours_Å": {"V–V": 2.46, "Nb–V": 2.9, "V–Pt": 2.9}, "neighbours": {"Nb1": "12 V (3 at 2.90, 6 at 2.91 and 3 at 2.94 Å), 1 Nb at 3.01 Å and 3 Pt at 3.09 Å", "Nb2": "12 V at 2.95 Å and 4 Nb (1 at 3.01 and 3 at 3.07 Å)", "Nb3": "12 V (3 at 2.92, 3 at 2.94 and 6 at 2.96 Å), 1 Pt at 3.02 Å and 3 Nb at 3.07 Å", "V1": "6 V at 2.46 Å, 3 Nb at 2.94 Å and 3 Pt at 2.95 Å [icosahedron]", "V2": "6 V (3 at 2.50 and 3 at 2.54 Å) and 6 Nb (3 at 2.94 and 3 at 2.95 Å) [icosahedron]", "V3": "6 V at 2.46 to 2.54 Å, 5 Nb (2 at 2.91, 1 at 2.92 and 2 at 2.95 Å) and 1 Pt at 2.92 Å [icosahedron]", "V4": "6 V (1 at 2.46, 1 at 2.50 and 4 at 2.51 Å), 4 Nb (1 at 2.90, 1 at 2.95 and 2 at 2.96 Å) and 2 Pt at 2.90 Å [icosahedron]", "Pt": "12 V (6 at 2.90, 3 at 2.92 and 3 at 2.95 Å) and 4 Nb (1 at 3.02 and 3 at 3.09 Å)"}, "lowest_mixture_of_other_formulas": [{"formula": "NbV2", "space_group": "P6_3/mmc", "share_of_atoms": 0.556, "formation_energy_eV_per_atom": -0.063, "structure_is_by_analogy": true}, {"formula": "V13Pt3", "space_group": "Fm-3", "share_of_atoms": 0.365, "formation_energy_eV_per_atom": -0.419, "structure_is_from": "our own calculations"}, {"formula": "Nb13Pt3", "space_group": "Fm-3", "share_of_atoms": 0.08, "formation_energy_eV_per_atom": -0.37, "structure_is_from": "our own calculations"}], "energy_above_that_mixture_meV_per_atom": 92}, "structure": {"cell": {"a": 5.021, "c": 24.265}, "sites": [["Nb", "3a", 0, 0, 0], ["Nb", "3a", 0, 0, 0.1242], ["Nb", "3a", 0, 0, 0.4987], ["V", "3a", 0, 0, 0.312], ["V", "3a", 0, 0, 0.8127], ["V", "9b", 0.1657, 0.8343, 0.3939], ["V", "9b", 0.1667, 0.8333, 0.8966], ["Pt", "3a", 0, 0, 0.623]], "relaxed_in": "r²SCAN", "before_relaxation": {"source": "a calculated one from the Alexandria database", "space_group": "R3m", "cell": {"a": 5.044, "c": 24.411}, "sites": [["Nb", "3a", 0, 0, 0], ["Nb", "3a", 0, 0, 0.1242], ["Nb", "3a", 0, 0, 0.4986], ["V", "3a", 0, 0, 0.3119], ["V", "3a", 0, 0, 0.8124], ["V", "9b", 0.1657, 0.8343, 0.394], ["V", "9b", 0.1666, 0.8334, 0.8963], ["Pt", "3a", 0, 0, 0.6229]]}}, "notes_on_the_results": {"notes": ["No lower state came from starting with parallel or opposed spins."]}, "run_times": {"relaxation_and_ground_state": ["The learned potential PET-OMat, first guess at the structure, which DFT may not use (12 atoms): 11 s on 4 vCPUs (AMD EPYC).", "r²SCAN single point, 12 runs (12 atoms): from 28 s (196 k-points, light settings) to 82 s (196 k-points, spin-polarised, light settings) on 4 vCPUs (Intel Xeon), summing to 12 min.", "r²SCAN single point, 6 runs (spin-polarised, light settings): from 16 s (24 atoms, 98 k-points) to 96 s (24 atoms, 128 k-points) on 16 vCPUs, summing to 5.8 min.", "r²SCAN relaxation (12 atoms, 256 k-points, 5 steps): 18 s on 16 vCPUs (Intel Xeon).", "r²SCAN single point with band energies (12 atoms, 256 k-points, bands at 150 k-points): 31 s on 16 vCPUs (Intel Xeon).", "r²SCAN single point with density of states (12 atoms, 108 k-points, 864-point k-mesh for the density of states): 14 s on 16 vCPUs (Intel Xeon).", "r²SCAN+SOC single point with density of states (12 atoms, 108 k-points, 864-point k-mesh for the density of states): 48 s on 16 vCPUs (Intel Xeon).", "Together these used 2.8 vCPU-hours."]}}